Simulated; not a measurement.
{"formula": "BaPtO3", "space_group": "P6_3mc", "property": "large polarons", "method": {"name": "r²SCAN, by Fröhlich's model and Feynman's solution of it, from the band masses, the Born charges and the vibrations at Γ", "program": "dft", "known_error": "In our tests on six simple semiconductors and halides, the electrons' coupling lay within 20% of the value that follows from measurements in five (listed by Devreese, arXiv:cond-mat/0004497) and was half of it in CuCl (whose measured phonon we took from memory), and holes, edges of d or f bands and compounds of Pb, Bi or Po weren't tested."}, "notes": ["Spin–orbit coupling is left out. Where an edge is made of the levels of Pt, other than s levels, it can change that carrier's mass severalfold, and the other values change with the mass.", "Masses are in electron masses, at the polar phonons' energy from each band edge, and α is the Fröhlich coupling. The model leaves out short-range forces, which can trap a carrier whatever its α.", "Here k is in the reciprocal vectors of the cell that is given.", "The remaining notes are on the crystal's structure and ground state.", "In our tests on compounds of Rh, Ir, Pd, Pt or Au with oxygen or a halogen, the gap in r²SCAN was typically 30 to 50% narrower than HSE06's, which may itself be too wide.", "With spin–orbit coupling a gap in r²SCAN is usually too narrow, so it needn't be nearer the real one than the gap without."], "caution": "The crystal's structure or ground state is in some doubt; see the notes after the results.", "structure": {"cell": {"a": 5.703, "c": 5.557}, "sites": [["Ba", "2b", "1/3", "2/3", 0], ["Pt", "2a", 0, 0, 0.1271], ["O", "6c", 0.1502, 0.8498, 0.3757]], "relaxed_in": "r²SCAN", "starting_structure": "a calculated one from the Alexandria database"}, "values": {"electron_frohlich_coupling": null, "electron_polaron_binding_meV": null, "electron_polaron_mass_m_e": null, "hole_frohlich_coupling": 5.92, "hole_polaron_binding_meV": null, "hole_polaron_mass_m_e": null, "mean_longitudinal_polar_phonon_meV": 33}, "ground_state": {"method": "r²SCAN", "program": "dft", "energy_above_hull_meV_per_atom": 23, "magnetic_order": "none"}, "notes_on_the_results": {"notes": ["ε∞ is 4.69 and ε₀ is 12.9, and 1/ε∞ − 1/ε₀, as a mean over directions, is 0.140. The longitudinal polar modes that screen most lie between 16 and 76 meV. One mean stands for them only roughly.", "Electrons, at a point near k = (0.5, 0, 0.41): the conductivity mass is 1.6, and α uses ⟨√m⟩² = 1.9. Summed over the polar modes, α is 4.31, and with a mean phonon of 32 meV the length √(ħ/2mω) is 7.9 Å. The polaron is bound by 149 meV, and its mass is 5.5. By direction and band, the masses run from about 0.94 to 3.6 or more, so one mass stands for them only roughly. None of these numbers for the electrons counts as a value, since in r²SCAN another valley at M, or a flat stretch of the band, lies within 0.05 eV of their edge, and the model leaves that out.", "Holes, at M: the conductivity mass is 2.6, and α uses ⟨√m⟩² = 3.4. Summed over the polar modes, α is 5.92, and with a mean phonon of 32 meV the length √(ħ/2mω) is 5.9 Å. The polaron is bound by 214 meV, and its mass is 47. With the band's anisotropy, the coupling is taken to add to the polaron's mass as α = 7.28 would in a round band. By direction and band, the masses run from about 1.3 to 16 or more, so one mass stands for them only roughly. The polaron's binding and mass count as no value, since so strongly coupled a carrier may well trap itself and hop, which a large polaron's model doesn't describe.", "The remaining notes are on the crystal's structure and ground state.", "The crystal lies 23 meV per atom above another structure of this formula, one built by analogy with a form of BaMnO₃, in space group P6_3cm."]}, "run_times": {"this_property": ["r²SCAN DFPT Γ-point phonons, permittivity and Born charges with their ground state (10 atoms, 5×5×5 k-mesh, further k-points of its own for the field's response): 20 s on 16 vCPUs (AMD EPYC).", "r²SCAN single point with band energies, 4 runs (10 atoms, 4×4×4 k-mesh): from 10 s (bands at 5 k-points) to 30 s (bands at 105 k-points) on 4 vCPUs (AMD EPYC), summing to 70 s.", "Together these used 10 vCPU-minutes."]}}